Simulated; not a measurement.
{"material": "amorphous AlN", "defect": "interstitial F", "method": "These results are calculated by density functional theory, in the hybrid HSE06 unless a key names another functional. The film is modelled by 6 periodic cells, with no surface, which were chosen from 12 for a low energy and a wide gap. First the learned potential PET-MAD-S 1.6 quenched them from the melt at about 100 K/ps, with springs to keep hot anions from pairing. r²SCAN then aged each by keeping whichever of over 100 local disturbances lowered it, and r²SCAN+rVV10 relaxed it to zero stress. Plain r²SCAN then relaxed its atoms once more. Each site is a random hollow of a cell. The film only relaxes about the defect, and isn't melted or annealed with it, so an impurity that was there during growth may be bonded otherwise. The search can move the defect by a bond or more, and to another place at each charge. Our plane-wave PAW DFT code relaxed each charge at fixed volume and spin, first in r²SCAN (500 eV) from distorted starts and from the neighbouring charges' structures, and then in HSE06 (450 eV) from the best of those, at the k-point (¼, ¼, ¼), with Γ too for the band edges. Spin–orbit coupling and zero-point motion are left out. Charged cells have Kumagai and Oba's correction, and vertical levels that of Gake et al., both in our own code, with the film's dielectric constants from perturbation theory in r²SCAN, at Γ in one to three of its cells.", "known_error": "In our tests, mostly on vacancies, H and main-group guests in oxides and nitrides, a site's thermodynamic level in HSE06 moved by 0.05 eV in VASP at the same structures (root mean square), by 0.2 in a cell four times as large, and by 0.2 with 60% more starts, which moved a mean of six sites by 0.1. Most hardly moved, and a few by 1 eV or more. Those starts moved HSE06's vertical levels by 0.4 eV, and formation energies in both HSE06 and r²SCAN by 0.2, apart from two sites in Si₃N₄. Where we compared them, HSE06's gaps of such cells lay from about 1.5 eV under measured ones (SiO₂ and AlN) to about 1 over (Nb₂O₅), so whether a level near an edge is in a real film's gap isn't settled.", "check_against_measurements": "We found no measured level of an identified defect in an amorphous nitride. In HSE06, eleven vertical levels in amorphous oxides were 0.9 eV from measured absorption, photoemission and detrapping energies (root mean square), which misses our bar of 0.6, though an absorption also has the attraction that these leave out. The error in a change was 1.2 eV, against 2.1 for predicting none. HSE06's thermodynamic levels in two silicate glasses failed against redox potentials in melts: under 80% of pairs were in order, and changes were worse than predicting none. A melt compensates each charge and these cells don't, and the errors follow the defect's charge, by about 1 eV for each unit.", "definitions": "A level is the Fermi level at which two relaxed charges are equal in energy, whatever barrier lies between them. A vertical level keeps the atoms of its first charge, and has no attraction between electron and hole. Each method's edges are its own highest filled and lowest empty levels of the same cell with nothing added. They can be tail states, and they and the film's own traps can lie on the miscoordinated atoms that a fast quench leaves. U is the level at which a charge gains an electron less that at which it loses one. It is given only at sites where every carrier is on or beside the defect, so its mean needn't be the difference of the mean levels. A carrier counts as spread if under about half of it lies in a sphere of 15 atoms' volume. So small a cell can't hold a shallow, hydrogen-like state. A state with no unpaired electron is spin-restricted. Each method has its own state of each charge, which is the lowest that it found, except that one with a spread carrier has to be 0.7 eV lower to count, and one with a carrier trapped elsewhere 0.5 eV. Charges that weren't tried can be lower, as the film itself can trap further carriers. A bond is any contact within 0.45 Å of the covalent radii's sum that no third atom bridges at over 80°. Formation energies have the Fermi level at the method's own valence edge, and exchange atoms with F₂ molecules. They leave out what the glass itself gained, where undoing the defect shows a gain. An atom's spin or share is that in its Voronoi cell.", "charges_tried": ["0", "−1"], "site": "5 of 6", "place_angstrom": [5.26, 8.52, 10.07], "the_host_cells_atoms_by_number_of_bonds_in_r2scan": {"Al": {"3": 2, "4": 50, "5": 2}, "N": {"3": 3, "4": 48, "5": 3}}, "structure_before_relaxing_made_from_the_r2scan_host": {"lattice_angstrom": [[10.479, -0.015, 0.032], [-0.015, 10.631, 0.062], [0.032, 0.062, 10.522]], "positions_angstrom": {"Al1": [3.15, 1.69, 5.89], "Al2": [1.75, 6.84, 5.74], "Al3": [10.29, 4.78, 3.6], "Al4": [6.52, 10.63, 10.24], "Al5": [8.08, 7.09, 2.48], "Al6": [2.25, 2.77, 8.8], "Al7": [0.48, 4.71, 6.62], "Al8": [5.97, 8.87, 3.47], "Al9": [9.98, 8.97, 7.02], "Al10": [8.47, 1.55, 9.95], "Al11": [3.83, 9.45, 5.52], "Al12": [2.97, 8.74, 2.9], "Al13": [4.85, 1.46, 7.86], "Al14": [4.55, 6.6, 1.9], "Al15": [8.0, 0.51, 7.07], "Al16": [7.97, 5.59, 5.41], "Al17": [8.32, 9.63, 1.28], "Al18": [0.63, 9.84, 2.33], "Al19": [9.01, 6.24, 8.34], "Al20": [2.17, 10.35, 8.19], "Al21": [5.87, 0.84, 5.16], "Al22": [10.29, 8.22, 10.36], "Al23": [2.81, 4.69, 3.76], "Al24": [1.4, 5.69, 9.27], "Al25": [7.61, 2.98, 6.95], "Al26": [4.69, 9.55, 8.3], "Al27": [9.5, 5.53, 0.59], "Al28": [3.67, 4.59, 6.86], "Al29": [9.61, 3.19, 1.52], "Al30": [6.46, 1.45, 2.33], "Al31": [1.29, 6.65, 1.68], "Al32": [5.45, 3.51, 4.5], "Al33": [6.77, 8.62, 6.18], "Al34": [7.8, 8.93, 8.92], "Al35": [0.27, 1.67, 6.6], "Al36": [8.44, 10.18, 4.32], "Al37": [1.11, 10.14, 5.19], "Al38": [10.3, 7.6, 4.13], "Al39": [8.29, 2.49, 4.54], "Al40": [2.15, 4.25, 1.29], "Al41": [4.29, 5.2, 9.83], "Al42": [3.2, 1.28, 3.08], "Al43": [3.3, 7.14, 7.7], "Al44": [6.4, 7.1, 0.09], "Al45": [0.46, 1.57, 3.57], "Al46": [6.67, 4.56, 1.71], "Al47": [0.76, 0.87, 0.32], "Al48": [4.6, 3.0, 1.59], "Al49": [9.87, 3.48, 9.01], "Al50": [4.78, 6.69, 4.98], "Al51": [6.12, 6.61, 7.74], "Al52": [3.08, 8.1, 10.41], "Al53": [7.17, 4.3, 9.81], "Al54": [3.65, 0.27, 0.32], "N55": [0.52, 8.19, 5.66], "N56": [8.35, 9.56, 6.15], "N57": [5.46, 4.02, 0.19], "N58": [6.38, 1.46, 6.85], "N59": [1.44, 0.96, 2.08], "N60": [7.03, 8.83, 0.12], "N61": [2.55, 4.32, 9.96], "N62": [4.51, 6.86, 0.05], "N63": [4.45, 1.88, 4.63], "N64": [1.21, 5.18, 4.79], "N65": [0.7, 3.12, 7.72], "N66": [4.61, 1.12, 1.71], "N67": [10.1, 2.3, 10.51], "N68": [3.46, 7.63, 5.92], "N69": [1.12, 8.05, 2.85], "N70": [10.17, 9.85, 0.72], "N71": [7.52, 0.82, 0.94], "N72": [9.23, 7.23, 1.07], "N73": [8.23, 4.23, 0.87], "N74": [10.2, 10.42, 3.93], "N75": [2.76, 10.07, 4.18], "N76": [8.03, 3.07, 8.78], "N77": [2.99, 3.21, 2.56], "N78": [7.16, 3.85, 5.32], "N79": [7.3, 1.01, 3.95], "N80": [6.04, 3.28, 2.76], "N81": [4.96, 0.36, 9.4], "N82": [1.91, 5.82, 7.39], "N83": [6.17, 8.52, 7.93], "N84": [3.09, 8.7, 8.66], "N85": [1.46, 1.66, 5.15], "N86": [6.47, 6.35, 1.88], "N87": [8.98, 1.88, 6.21], "N88": [9.02, 6.21, 3.88], "N89": [6.53, 6.78, 5.82], "N90": [3.71, 0.08, 6.93], "N91": [3.1, 9.31, 1.16], "N92": [3.58, 2.82, 7.44], "N93": [2.9, 5.79, 2.19], "N94": [2.22, 0.99, 9.6], "N95": [9.24, 5.37, 6.74], "N96": [5.63, 9.62, 5.1], "N97": [1.43, 7.2, 10.4], "N98": [7.24, 6.08, 9.14], "N99": [9.44, 8.08, 8.59], "N100": [7.76, 8.91, 3.01], "N101": [4.2, 4.88, 5.02], "N102": [8.02, 0.14, 8.86], "N103": [0.66, 10.47, 7.12], "N104": [4.56, 7.74, 3.34], "N105": [0.38, 4.84, 1.72], "N106": [4.53, 5.74, 8.02], "N107": [10.12, 5.24, 9.42], "N108": [9.69, 2.97, 3.39], "F109": [5.26, 8.52, 10.07]}}, "gap_in_hse06_ev": 3.39, "gap_in_r2scan_ev": 2.66, "levels": [{"charges": "0/−1", "above_valence_edge_in_hse06_ev": 0.46, "below_conduction_edge_in_hse06_ev": 2.93, "above_valence_edge_in_r2scan_ev": -0.04, "notes_on_hse06": ["Here the spin changes on the atoms beside the F, and hardly on the F itself."]}], "vertical_levels": [{"from_charge": "0", "to_charge": "−1", "above_valence_edge_in_hse06_ev": 2.32, "below_conduction_edge_in_hse06_ev": 1.07}], "states_in_hse06": [{"charge": "0", "unpaired_electrons": 1, "carriers": "on or beside the defect", "lowest_of_the_charges_tried_at_fermi_levels": "below 0.46 eV", "formation_energy_in_hse06_ev": -3.04, "formation_energy_in_r2scan_ev": -3.35, "bonds_of_the_added_F": "Al at 1.75, Al at 1.91 Å", "atoms_with_most_spin": [{"atom": "N66", "spin": 0.74, "from_the_added_atom_angstrom": 2.3, "bonds": "Al at 1.81, Al at 1.83, Al at 1.93 Å"}, {"atom": "N77", "spin": 0.11, "from_the_added_atom_angstrom": 4.4, "bonds": "Al at 1.84, Al at 1.90, Al at 1.91, Al at 2.02 Å"}], "other_minima": [{"uncorrected_energy_over_this_in_hse06_ev": -0.39, "unpaired_electrons": 1, "carriers": "some trapped elsewhere in the film"}], "unpaired_electrons_tried_in_either_method": [1], "starts": {"HSE06": 2, "r²SCAN": 27}, "largest_force_ev_per_angstrom": 0.018, "relaxed_positions_of_atoms_that_moved_over_0.15_angstrom": {"Al30": [6.61, 1.39, 2.43], "Al54": [3.47, 0.24, 0.17], "N66": [4.12, 1.34, 1.49], "F109": [5.63, 10.46, 12.99]}}, {"charge": "−1", "unpaired_electrons": 0, "lowest_of_the_charges_tried_at_fermi_levels": "above 0.46 eV", "formation_energy_in_hse06_ev": -2.58, "formation_energy_in_r2scan_ev": -3.39, "correction_included_in_hse06_ev": 0.09, "bonds_of_the_added_F": "Al at 1.71, Al at 2.00 Å", "unpaired_electrons_tried_in_either_method": [0], "starts": {"HSE06": 1, "r²SCAN": 13}, "largest_force_ev_per_angstrom": 0.015, "relaxed_positions_of_atoms_that_moved_over_0.15_angstrom": {"Al4": [6.59, 10.69, 10.39], "Al5": [8.08, 6.9, 2.56], "Al10": [8.43, 1.6, 9.77], "Al17": [8.55, 9.06, 1.31], "Al29": [8.91, 2.63, 1.47], "Al30": [6.27, 1.37, 2.33], "Al38": [10.18, 7.67, 4.06], "N66": [4.45, 1.29, 1.6], "N71": [7.51, 1.27, 0.89], "N100": [7.98, 8.71, 3.16], "N105": [0.47, 5.04, 1.79], "N108": [9.59, 2.89, 3.27], "F109": [5.9, 10.12, 12.76]}}]}